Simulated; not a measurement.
{"conductor": "TaC (rock salt)", "space_group": "Fm-3m (225)", "shape": "a free-standing (110) film", "atoms_in_the_bare_cut's_repeat": "Ta7C7", "nominal_thickness_nm_at_r²SCAN's_lattice": 1.11, "series": ["The (110) films of TaC (rock salt)", "Conductors' bare films of about 1.15 nm in thickness"], "about": "The ballistic conductance counts the channels that are open along the current, with the atoms at rest. It's the most that this perfect periodic structure could pass, with ideal contacts, and isn't a resistivity: a real line conducts far less once it's longer than a mean free path, and roughness can scatter its surface's states most.", "method": "Plane-wave PAW DFT in VASP, in r²SCAN, PBEsol, RPBE and PBEsol+SOC, at 450 eV, with the datasets C and Ta_pv, about 15 Å of vacuum and no dipole correction. The structure is r²SCAN's, and in PBEsol and RPBE it's scaled evenly to that method's own bulk volume, without being relaxed again. PBEsol+SOC adds spin–orbit coupling to PBEsol's converged potential, without further self-consistency. The self-consistent run, which gives the work function, has a Gaussian smearing of 0.06 eV, and k-points that span 60 Å or more. In its fixed potential we took the bands and their slopes at 165 k-points in r²SCAN. Our own script then continued each level linearly across its cell of that mesh, found the chemical potential at 300 K, and averaged the number of open channels over the electrons' energies. The bulk's values are calculated likewise, along the same direction. The nominal thickness is that of a layer that holds the conductor's atoms at the bulk's mean volume for an atom. The excess energy is at 0 K, over as much of the bulk crystal as its atoms make. 1 fΩ m² is 10⁻¹⁵ Ω m², and one quantum is 77.5 µS.", "structure_found_by": "It's a flat cut through the crystal. It keeps r²SCAN's bulk lattice along its plane, in the shortest repeat. PBEsol relaxed all its atoms, both as cut and from a shaken start with no symmetry. The shaken one ended no lower, to within 6 meV, so r²SCAN then relaxed the other. Longer repeats and other packings weren't searched, so it needn't be the lowest form, and a real film might reconstruct or break up. r²SCAN's relaxation has 0.1 eV of smearing, and k-points that span 40 Å or more. With those it also tried a start with parallel moments and one with mixed signs. No moment of 0.1 μB stayed that lowers the cell by 3 meV, so the final runs start with no spin.", "tests": "Our sums gave free electrons' exact conductance within 1% in one, two and three dimensions, but they can miscount at a node or a small gap, usually upwards, unless the mesh there is very fine. Several metals' bulk conductances are within about 1% of those that a second code, our DFT code, gave by another method, and CoSi's and CuAl2's within 3%. A finer mesh moved most tested bulks' by at most about 1%. In seven films, of Cu, Ru, Mo, NiAl, MoP, CoSi and NbAs, a cutoff of 600 eV, 5 Å more vacuum, denser k-points or a finer mesh for the bands moved r²SCAN's conductance by at most 1.1%, its excess energy by 0.4% and its work function by 0.03 eV (0.7%). ", "lab_check": "The conductance hasn't been checked against measurements. The work functions missed our check, on 24 clean faces of ten elements, in films of 1.5 nm or more, against Derry, Kern and Worth's recommended values (as arXiv:1902.07811 quotes them). On average r²SCAN's were 0.28 eV (5.9%) off, PBEsol's 0.20 eV (4.2%) and RPBE's 0.41 eV (8.7%), mostly too low, where our mark was 5%. Their changes between faces were 38 to 43% off, against a mark of 35%, though about 89% had the right sign.", "results": {"r²SCAN": {"ballistic_conductance_along": {"[1-10]": {"in_quanta_of_2e2_over_h_per_nm_of_width": 8.91, "per_area_of_the_cross_section_per_fOhm_m2": 0.625, "the_bulk's_per_fOhm_m2": 1.07, "over_the_bulk's": 0.582, "quanta_with_the_chemical_potential_shifted_by_eV": {"-0.2": 8.4, "-0.1": 8.45, "+0.1": 8.94, "+0.2": 8.76}, "conductivity_over_the_bulk's_if_all_states_had_one_lifetime": 0.3}, "[001]": {"in_quanta_of_2e2_over_h_per_nm_of_width": 10.4, "per_area_of_the_cross_section_per_fOhm_m2": 0.731, "the_bulk's_per_fOhm_m2": 0.941, "over_the_bulk's": 0.777, "quanta_with_the_chemical_potential_shifted_by_eV": {"-0.2": 9.95, "-0.1": 9.97, "+0.1": 10.6, "+0.2": 10.6}, "conductivity_over_the_bulk's_if_all_states_had_one_lifetime": 0.484}}, "density_of_states_at_the_chemical_potential_per_eV_and_atom_of_the_conductor": 0.356, "the_bulk's_density_of_states": 0.3, "work_function_eV": 4.0, "excess_energy_eV_per_atom": 0.427, "excess_energy_per_nominal_surface_J_m2": 3.39}, "PBEsol": {"lengths_scaled_by": 0.9945, "ballistic_conductance_along": {"[1-10]": {"in_quanta_of_2e2_over_h_per_nm_of_width": 8.99, "per_area_of_the_cross_section_per_fOhm_m2": 0.633, "the_bulk's_per_fOhm_m2": 1.08, "over_the_bulk's": 0.585, "quanta_with_the_chemical_potential_shifted_by_eV": {"-0.2": 9.12, "-0.1": 8.4, "+0.1": 9.25, "+0.2": 9.12}, "conductivity_over_the_bulk's_if_all_states_had_one_lifetime": 0.293}, "[001]": {"in_quanta_of_2e2_over_h_per_nm_of_width": 10.4, "per_area_of_the_cross_section_per_fOhm_m2": 0.736, "the_bulk's_per_fOhm_m2": 0.951, "over_the_bulk's": 0.774, "quanta_with_the_chemical_potential_shifted_by_eV": {"-0.2": 10.5, "-0.1": 9.93, "+0.1": 10.7, "+0.2": 10.9}, "conductivity_over_the_bulk's_if_all_states_had_one_lifetime": 0.466}}, "density_of_states_at_the_chemical_potential_per_eV_and_atom_of_the_conductor": 0.376, "the_bulk's_density_of_states": 0.309, "work_function_eV": 4.12, "excess_energy_eV_per_atom": 0.447, "excess_energy_per_nominal_surface_J_m2": 3.59}, "RPBE": {"lengths_scaled_by": 1.0068, "ballistic_conductance_along": {"[1-10]": {"in_quanta_of_2e2_over_h_per_nm_of_width": 9.03, "per_area_of_the_cross_section_per_fOhm_m2": 0.628, "the_bulk's_per_fOhm_m2": 1.06, "over_the_bulk's": 0.594, "quanta_with_the_chemical_potential_shifted_by_eV": {"-0.2": 8.73, "-0.1": 8.42, "+0.1": 9.13, "+0.2": 9.03}, "conductivity_over_the_bulk's_if_all_states_had_one_lifetime": 0.303}, "[001]": {"in_quanta_of_2e2_over_h_per_nm_of_width": 10.2, "per_area_of_the_cross_section_per_fOhm_m2": 0.713, "the_bulk's_per_fOhm_m2": 0.929, "over_the_bulk's": 0.767, "quanta_with_the_chemical_potential_shifted_by_eV": {"-0.2": 10.2, "-0.1": 9.86, "+0.1": 10.6, "+0.2": 10.7}, "conductivity_over_the_bulk's_if_all_states_had_one_lifetime": 0.465}}, "density_of_states_at_the_chemical_potential_per_eV_and_atom_of_the_conductor": 0.387, "the_bulk's_density_of_states": 0.321, "work_function_eV": 3.88, "excess_energy_eV_per_atom": 0.38, "excess_energy_per_nominal_surface_J_m2": 2.98}, "PBEsol+SOC": {"lengths_scaled_by": 0.9945, "ballistic_conductance_along": {"[1-10]": {"in_quanta_of_2e2_over_h_per_nm_of_width": 7.82, "per_area_of_the_cross_section_per_fOhm_m2": 0.551, "the_bulk's_per_fOhm_m2": 1.08, "over_the_bulk's": 0.51, "quanta_with_the_chemical_potential_shifted_by_eV": {"-0.2": 8.19, "-0.1": 7.21, "+0.1": 8.16, "+0.2": 8.22}, "conductivity_over_the_bulk's_if_all_states_had_one_lifetime": 0.238}, "[001]": {"in_quanta_of_2e2_over_h_per_nm_of_width": 10.2, "per_area_of_the_cross_section_per_fOhm_m2": 0.719, "the_bulk's_per_fOhm_m2": 0.948, "over_the_bulk's": 0.758, "quanta_with_the_chemical_potential_shifted_by_eV": {"-0.2": 10.2, "-0.1": 9.85, "+0.1": 10.5, "+0.2": 10.7}, "conductivity_over_the_bulk's_if_all_states_had_one_lifetime": 0.45}}, "density_of_states_at_the_chemical_potential_per_eV_and_atom_of_the_conductor": 0.36, "the_bulk's_density_of_states": 0.312}}, "agreement_on_the_conductance_per_area": {"[1-10]": {"range_across_methods_as_percent_of_their_mean": 14, "it_is": "below the bulk's in every method"}, "[001]": {"range_across_methods_as_percent_of_their_mean": 3, "it_is": "below the bulk's in every method"}}, "inside_the_film": {"about": "In r²SCAN. The shares of the conductance along [1-10] weigh each state by its projections on the atoms' spheres, which favour d orbitals.", "layers": 7, "spacings_of_the_top_layers_in_the_bulk_and_here_A": [[1.579, 1.437], [1.579, 1.624], [1.579, 1.589]], "percent_of_the_conductance_by_layer_from_the_top": [["TaC", 20.6], ["TaC", 11.4], ["TaC", 9.9], ["TaC", 16.1], ["TaC", 9.9], ["TaC", 11.4], ["TaC", 20.6]]}, "structure_in_r²SCAN": {"repeat_A": [[3.1587, 0.0, 0.0], [0.0, 4.4671, 0.0]], "currents'_directions": {"[1-10]": [1.0, 0.0, 0.0], "[001]": [0.0, 1.0, 0.0]}, "atoms_A": [["C", 0.0, 2.234, 7.507], ["Ta", 0.0, 0.0, 7.693], ["C", 1.579, 0.0, 9.068], ["Ta", 1.579, 2.234, 9.006], ["C", 0.0, 2.234, 10.682], ["Ta", 0.0, 0.0, 10.641], ["C", 1.579, 0.0, 12.25], ["Ta", 1.579, 2.234, 12.25], ["C", 0.0, 2.234, 13.818], ["Ta", 0.0, 0.0, 13.859], ["C", 1.579, 0.0, 15.432], ["Ta", 1.579, 2.234, 15.494], ["C", 0.0, 2.234, 16.993], ["Ta", 0.0, 0.0, 16.807]]}, "run_times": ["r²SCAN relaxation of a bulk crystal, in VASP, 2 runs (2 atoms): 13 to 32 s each on 16 vCPUs (AMD EPYC, Intel Xeon).", "r²SCAN bands of a bulk crystal, in VASP (2 atoms): 261 s on 16 vCPUs (Intel Xeon).", "PBEsol relaxation of a bulk crystal, in VASP, 2 runs (2 atoms): 7 to 17 s each on 16 vCPUs (AMD EPYC, Intel Xeon).", "PBEsol bands of a bulk crystal, in VASP (2 atoms): 81 s on 16 vCPUs (Intel Xeon).", "RPBE relaxation of a bulk crystal, in VASP, 2 runs (2 atoms): 14 to 15 s each on 16 vCPUs (AMD EPYC, Intel Xeon).", "RPBE bands of a bulk crystal, in VASP (2 atoms): 110 s on 16 vCPUs (Intel Xeon).", "PBEsol bands with spin–orbit coupling of a bulk crystal, in VASP (2 atoms): 362 s on 16 vCPUs (Intel Xeon).", "PBEsol relaxation of a film, in VASP, 2 runs (14 atoms): 301 to 683 s each on 16 vCPUs (AMD EPYC).", "r²SCAN relaxation of a film, in VASP (14 atoms): 835 s on 16 vCPUs (AMD EPYC).", "r²SCAN single point of a film, in VASP, 2 runs (14 atoms): 757 to 1,109 s each on 16 vCPUs (Intel Xeon).", "r²SCAN bands of a film, in VASP (14 atoms): 2,390 s on 16 vCPUs (AMD EPYC).", "r²SCAN single point of a bulk crystal, in VASP (2 atoms): 133 s on 16 vCPUs (AMD EPYC).", "PBEsol bands of a film, in VASP (14 atoms): 649 s on 16 vCPUs (AMD EPYC).", "PBEsol single point of a bulk crystal, in VASP (2 atoms): 82 s on 16 vCPUs (AMD EPYC).", "RPBE bands of a film, in VASP (14 atoms): 1,160 s on 16 vCPUs (Intel Xeon).", "RPBE single point of a bulk crystal, in VASP (2 atoms): 31 s on 16 vCPUs (AMD EPYC).", "PBEsol bands with spin–orbit coupling of a film, in VASP (14 atoms): 2,558 s on 16 vCPUs (Intel Xeon)."]}